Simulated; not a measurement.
{"formula": "Sc2SI2", "space_group": "R-3m", "property": "band gap", "method": {"name": "HSE06, without phonons or spin–orbit coupling, but for the values that name the coupling", "program": "dft", "known_error": "In our tests HSE06 closed several narrow gaps, of up to 0.3 eV, and an optical one of 0.75 eV. A zero can also be false where the real crystal has a lower symmetry."}, "notes": ["The calculation keeps the crystal's symmetry, so it could miss a gap that needs orbitals or charges to order, or atoms to pair."], "values": {"band_gap_eV": 0.0, "band_gap_with_spin_orbit_eV": 0.0}, "structure": {"cell": {"a": 3.883, "c": 29.995}, "sites": [["Sc", "6c", 0, 0, 0.3762], ["S", "3a", 0, 0, 0], ["I", "6c", 0, 0, 0.226]], "relaxed_in": "r²SCAN+rVV10", "starting_structure": "a calculated one, made by putting other elements into a structure from the Materials Project or the Crystallography Open Database and relaxing it with the learned potential PET-OMat"}, "ground_state": {"method": "r²SCAN+rVV10", "program": "dft", "energy_above_hull_meV_per_atom": 0, "band_gap_eV": 0.0, "band_gap_with_spin_orbit_eV": 0.0, "magnetic_order": "none"}, "notes_on_the_results": {"notes": ["The valence and conduction bands overlap, by at least 0.69 eV.", "When HSE06 is made self-consistent with spin–orbit coupling, any gap is still under 0.05 eV."]}, "run_times": {"this_property": ["HSE06 single point with band energies (5 atoms, 121 k-points, bands at 7 k-points): 21 s on 16 vCPUs (Intel Xeon).", "HSE06+SOC single point with band energies (5 atoms, 121 k-points, bands at 2 k-points): 3.0 min on 16 vCPUs (Intel Xeon).", "Together these used 54 vCPU-minutes."]}}